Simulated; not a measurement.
{"formula": "Rb2Ga2As2O", "space_group": "C2/m", "property": "refractive index and optical absorption", "method": {"name": "r²SCAN+rVV10 by independent particles, moved to HSE06's gap, without excitons, local fields, phonons or spin–orbit coupling", "program": "dft", "known_error": "In our tests on 54 crystals with direct gaps over 1.2 eV, it missed the refractive index measured below the gap by 3% on average, while Abbe numbers were about a quarter too high, and absorption near the edge was often only half the measured."}, "notes": ["The onsets share the error of HSE06's gap. In our tests on 150 semiconductors to which it gave 1 to 4 eV, HSE06 missed the measured gap by 0.3 eV on average, and was up to about 1 eV too narrow in ionic ones.", "Coordinates of k are in the reciprocal axes of the conventional cell.", "The remaining notes are on the crystal's structure and ground state.", "The gap in r²SCAN+rVV10 is typically 20 to 30% too narrow, by our tests."], "caution": "Some of these results are doubtful; see the notes after them.", "values": {"refractive_index_at_long_wavelengths": 2.56, "electronic_permittivity": 6.53, "refractive_index_at_589_nm": 2.97, "refractive_index_at_589_nm_by_polarisation": {"at 14° from a": 2.45, "at 17° from c": 3.01, "along b": 3.37}, "birefringence_at_long_wavelengths": 0.503, "birefringence_at_589_nm": 0.913, "abbe_number": null, "onset_of_direct_absorption_at_1_per_μm_eV": 2.07, "onset_above_band_gap_eV": 0.36, "onset_of_direct_absorption_at_10_per_μm_eV": 2.84, "direct_absorption_at_589_nm_per_μm": 1.5, "efficiency_of_an_ideal_solar_cell_0.5_μm_thick_by_direct_absorption_percent": 18.2}, "structure": {"cell": {"a": 12.138, "b": 4.032, "c": 7.93, "beta": 120.6}, "sites": [["Rb", "4i", 0.4442, 0, 0.6814], ["Ga", "4i", 0.1701, 0, 0.058], ["As", "4i", 0.2025, 0, 0.764], ["O", "2a", 0, 0, 0]], "relaxed_in": "r²SCAN+rVV10", "starting_structure": "a calculated one from the Alexandria database"}, "ground_state": {"method": "r²SCAN+rVV10", "program": "dft", "energy_above_hull_meV_per_atom": 2, "magnetic_order": "none"}, "notes_on_the_results": {"notes": ["Every transition is moved up by 0.37 eV, which makes the least direct gap 1.85 eV, as in HSE06. The band gap in HSE06 is 1.71 eV, and without phonons nothing is absorbed between the two.", "The transition across r²SCAN+rVV10's least direct gap, at a point near k = (1.04, 0, −0.28), is weak: its Kane energy 2|p|²/m is 0.12 eV, as a mean over polarisations. The first transition at that point whose mean Kane energy is 1 eV or more lies 0.97 eV higher.", "Some polarisation reaches 1 per μm at 2.00 eV, and at 2.81 eV all of them do, a spread of 0.81 eV. The first polarisation lies along b and the last at 5° from a, 90° apart.", "Up to 9 eV, the mean ε₂, smoothed by 0.1 eV, has peaks of 7.9 at 3.8 eV, 8.3 at 5.1 eV and 8.1 at 6.6 eV.", "Light of 589 nm lies above the direct gap, so the index there is the real part of a complex one, which we haven't tested and which can change fast with the wavelength. The mean index rises by 0.1943 from 656 to 486 nm, for an Abbe number of 10.1, which doesn't count, since the crystal absorbs at or near those wavelengths.", "Sunlight (AM1.5G) offers 22.2 mA/cm² above the band gap of 1.71 eV, of which a film 500 nm thick on a mirror, with no reflection at its front, absorbs 14.1 by direct transitions. With only the radiative loss of a perfect absorber with that gap, a film's efficiency would be 18.2%.", "Spin–orbit coupling, which is left out, narrows the band gap by 0.06 eV, and may move the onsets by as much."]}, "run_times": {"this_property": ["HSE06 single point with band energies (7 atoms, 108 k-points, bands at 4 k-points): 19 s on 16 vCPUs (Intel Xeon).", "r²SCAN+rVV10 single point with independent-particle optics (7 atoms, 108 k-points, 72 bands, k·p interpolation between the k-points): 58 s on 4 vCPUs (Intel Xeon).", "r²SCAN+rVV10 single point with independent-particle optics (7 atoms, 108 k-points, 1 k-point for the optics, 11 empty bands): 28 s on 4 vCPUs (Intel Xeon).", "Together these used 11 vCPU-minutes."]}}